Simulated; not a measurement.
{"formula": "Co3Ga2Al", "space_group": "P4/mmm", "property": "altermagnetism and spin splitting", "method": {"name": "r²SCAN", "program": "dft", "known_error": "Its classing of a given order agreed with a second analysis for all 137 antiferromagnets in our tests, so it is as sure as the calculated order and structure."}, "notes": ["The remaining notes are on the crystal's structure and ground state.", "r²SCAN can give a metal moments that are too large, or that the real one lacks, and can choose the wrong order."], "structure": {"cell": {"a": 2.87, "c": 8.397}, "sites": [["Co", "1a", 0, 0, 0], ["Co", "2g", 0, 0, 0.3331], ["Ga", "2h", 0.5, 0.5, 0.168], ["Al", "1d", 0.5, 0.5, 0.5]], "relaxed_in": "r²SCAN", "starting_structure": "a calculated one from the Open Quantum Materials Database"}, "values": {"is_altermagnet": false, "largest_spin_moment_within_a_sphere_μB": 0.72}, "ground_state": {"method": "r²SCAN", "program": "dft", "energy_above_hull_meV_per_atom": 0, "magnetic_order": "antiferromagnetic"}, "notes_on_the_results": {"notes": ["In the calculated order, spins are opposed in all of the Co1–Co2 pairs at 2.80 Å and in all of the Co2–Co2 pairs at 2.80 Å. An element's sites are numbered as they come in the structure. The real crystal's pattern can be another.", "It isn't an altermagnet, since a translation takes one spin's atoms to the other's, which makes the two spins' bands the same at every k-point. None of the orders that were searched is one."]}}